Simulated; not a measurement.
{"formula": "TiPd3Au4", "space_group": "Immm", "property": "band gap", "method": {"name": "HSE06, without phonons or spin–orbit coupling", "program": "dft", "known_error": "In our tests HSE06 closed several narrow gaps, of up to 0.3 eV, and an optical one of 0.75 eV. A zero can also be false where the real crystal has a lower symmetry."}, "structure": {"cell": {"a": 3.888, "b": 4.054, "c": 16.431}, "sites": [["Ti", "2a", 0, 0, 0], ["Pd", "2c", 0.5, 0.5, 0], ["Pd", "4j", 0.5, 0, 0.1157], ["Au", "4i", 0, 0, 0.2541], ["Au", "4j", 0.5, 0, 0.3812]], "relaxed_in": "r²SCAN", "starting_structure": "a guess, made by putting other elements into another crystal's structure, and relaxing or resizing it with learned potentials"}, "values": {"band_gap_eV": 0.0, "band_gap_with_spin_orbit_eV": null}, "ground_state": {"method": "r²SCAN", "program": "dft", "energy_above_hull_meV_per_atom": 0, "band_gap_eV": 0.0, "band_gap_with_spin_orbit_eV": 0.0, "magnetic_order": "none"}, "notes_on_the_results": {"notes": ["HSE06 with spin–orbit coupling wasn't run, since so plain a metal would have no gap with it either."]}, "run_times": {"this_property": ["HSE06 single point with band energies (8 atoms, 147 k-points, bands at 13 k-points): 28 s on 16 vCPUs (AMD EPYC)."]}}